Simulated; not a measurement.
{"material": "amorphous SiO₂/largely crystalline HfO₂ with an oxide layer of Tl", "family": "dipole layers between amorphous silica and largely crystalline hafnia", "design": {"dopant": "Tl", "codopant": null, "share": 50}, "added_cations_1e14_per_cm2": {"Tl": 7.26}, "method": "Learned potentials made this structure. NEP89 quenched the two films, and PET-MAD relaxed them, and then, with every mass set to 25 u, melted the middle of the stack at 5000 K, held it at 3200 K for 4.5 ps, cooled it to 1400 K in 9 ps and then to 100 K, and relaxed it. r²SCAN at 500 eV (PAW, Γ point, dipole correction) then relaxed it for up to 12 steps, towards 0.12 eV/Å. Atoms tagged 0 stayed where the potentials put them, and those tagged 2 moved as one body. The undoped stacks' and crystalline oxides' values were calculated beforehand in the DFT code, with the same PAW files. A threshold shift is the vacuum step of a blank, which is the same stack with a layer of HfO₂, less this stack's.", "check_against_measurements": "This method missed its check: for six elements, differences between mean shifts were 0.32 V off, where 0.25 was allowed and predicting no change gives 0.44. That supports a large change's direction, and not its size. The other quantities are unchecked. No measured shift was compared for Tl.", "limits": "There is no silicon channel, gate metal or fixed charge, and the layer was put at the interface by hand. The potentials have no explicit long-range electrostatics. PET-MAD's energies favour large dipoles more than r²SCAN's do, so it probably exaggerates differences between layers. The slab's free faces can set its gap. The melt's height is fixed by an assumed volume for each oxide, which the added thickness mostly repeats.", "note": "This is one small glass. Its step scatters from glass to glass by 0.6 to 1.2 V, depending on the layer, so only the mean of many is a prediction. A state's shares are as the DFT code divides it among the atoms, and another division would give other shares.", "zero_of_the_shifts": "The blank only adds HfO₂ to HfO₂, which should shift nothing, yet its vacuum step lies 0.26 ± 0.05 V from that of the stack with no layer, for an unknown cause. So the zero of these shifts is unsure by about that much, and those from the blank were mostly more negative than the measured ones.", "threshold_shift_of_all_cells_V": {"mean": -1.111, "standard_error": 0.082, "cells": 122, "mean_from_the_stack_with_no_layer": -0.859}, "r2SCAN": {"vacuum_step_hafnia_less_silica_eV": 0.139, "slab_gap_eV": 3.024, "highest_filled_state_shares": {"O": 0.54, "Si": 0.03, "Hf": 0.01, "Tl": 0.42}, "lowest_empty_state_shares": {"O": 0.49, "Si": 0.3, "Hf": 0.0, "Tl": 0.21}, "threshold_shift_V": -1.405, "largest_force_left_eV_per_angstrom": 0.223, "dopants": {"Tl": {"effective_coordination_number": 3.15, "oxygen_bond_angstrom": 2.557, "share_of_its_oxygens_on_Si": 0.79, "share_of_its_oxygens_on_Hf": 0.58}}, "Si_O_Si_bridges": 40, "oxygens_on_one_Si": 16, "O_O_bonds": 0}, "structure_from_the_learned_potentials": {"cell_angstrom": [10.5, 10.5, 29.0], "elements": "O O Si O O O O O O Si Si O Si Si Si O O O Si O O O Si O O O Si Si O O Si O O O Si O Si O O Si O O O O O Si O Si O Si Si O O Si Si Si O O O O O Si O O O O Si Si O O O O Hf O O Hf Hf O O Hf O O O Hf O O O O O O O O O Hf O O O Hf Hf O O Hf O Hf O O Hf O Hf O Hf O O O Hf O Hf Hf O O O O O Hf Hf O Hf Hf Hf Hf O O O O O O Hf O O O O Hf O O O Tl Tl O Tl Tl O O Tl Tl Tl Tl", "tags": "011110111000001011111011111000010110111000100010011000110110111011010101211221211111222112112222112221111222212121111222221121121111112211222222111111111111", "positions_angstrom": [[4.499, 5.243, 8.08], [0.206, 4.827, 10.957], [6.806, 5.002, 16.343], [6.538, 9.451, 16.469], [5.378, 9.12, 11.05], [5.368, 9.921, 7.91], [9.098, 3.417, 15.138], [9.52, 3.135, 12.492], [7.412, 7.089, 10.991], [0.792, 3.009, 8.73], [7.914, 2.068, 6.456], [8.447, 5.785, 8.589], [2.76, 0.124, 5.716], [0.438, 2.083, 5.946], [8.158, 7.174, 9.448], [2.792, 8.955, 5.302], [2.968, 8.949, 12.158], [9.46, 8.067, 9.504], [2.441, 7.699, 13.125], [6.76, 5.796, 14.972], [3.674, 0.95, 11.323], [0.823, 3.657, 5.561], [6.002, 7.748, 10.373], [6.248, 1.507, 9.82], [10.178, 0.166, 14.056], [7.868, 3.73, 10.59], [2.372, 2.01, 11.282], [3.788, 9.513, 8.103], [1.086, 4.467, 8.012], [6.609, 2.054, 5.451], [2.963, 7.455, 6.133], [4.843, 6.628, 10.345], [4.731, 3.863, 5.826], [0.588, 2.332, 17.1], [4.353, 5.213, 9.686], [4.02, 1.155, 5.297], [1.807, 4.998, 11.367], [2.398, 3.531, 11.971], [6.746, 7.899, 8.898], [8.201, 5.135, 7.132], [9.337, 1.757, 5.703], [6.716, 5.608, 6.563], [1.334, 1.12, 12.181], [8.079, 3.522, 7.16], [2.84, 0.066, 7.335], [6.01, 0.874, 8.325], [5.25, 3.982, 10.232], [5.057, 2.26, 5.983], [9.622, 5.495, 6.362], [9.47, 3.679, 10.951], [6.41, 2.921, 10.745], [3.342, 8.028, 7.61], [1.396, 0.926, 5.255], [5.08, 5.308, 6.551], [3.84, 9.807, 11.119], [10.186, 3.658, 13.962], [7.493, 1.018, 7.646], [1.954, 2.368, 9.733], [6.195, 2.593, 12.281], [1.676, 6.366, 6.15], [2.781, 5.131, 10.054], [7.912, 10.309, 16.827], [9.955, 2.841, 9.625], [4.261, 6.503, 5.752], [3.29, 9.564, 9.621], [1.1, 8.233, 13.896], [0.707, 5.04, 6.499], [0.994, 1.074, 13.799], [0.707, 1.94, 7.528], [2.046, 6.374, 12.184], [5.08, 1.998, 7.596], [9.197, 9.454, 16.382], [9.072, 4.6, 22.206], [7.172, 7.526, 19.024], [1.8, 8.076, 16.512], [3.821, 2.014, 23.311], [7.321, 2.014, 23.313], [5.516, 2.007, 19.655], [5.57, 5.963, 23.686], [5.884, 8.93, 18.445], [2.166, 9.936, 20.053], [3.53, 4.68, 18.098], [7.369, 3.295, 18.702], [0.609, 9.466, 15.635], [0.317, 8.737, 21.93], [9.073, 3.158, 23.735], [3.82, 8.736, 21.927], [0.897, 10.106, 17.786], [8.285, 5.06, 17.129], [3.824, 6.014, 21.727], [9.078, 5.113, 20.072], [0.922, 2.624, 14.232], [7.315, 8.735, 21.928], [9.065, 9.849, 22.213], [7.318, 6.016, 21.727], [9.066, 0.714, 23.685], [0.383, 4.688, 17.988], [2.419, 8.782, 18.239], [5.568, 9.853, 22.216], [7.325, 3.486, 21.919], [2.07, 3.156, 23.729], [0.329, 0.59, 19.49], [5.406, 9.935, 20.113], [1.93, 3.261, 18.172], [7.39, 10.454, 18.424], [0.321, 6.017, 21.726], [5.573, 4.602, 22.204], [5.569, 0.718, 23.692], [0.317, 7.26, 23.316], [9.463, 2.072, 19.14], [3.819, 7.26, 23.316], [2.013, 4.676, 20.1], [9.064, 8.404, 23.74], [5.471, 4.906, 20.022], [9.198, 3.065, 17.175], [1.823, 7.164, 19.345], [7.304, 5.609, 19.262], [0.319, 2.013, 23.31], [2.068, 5.961, 23.682], [3.823, 3.485, 21.917], [2.069, 0.714, 23.683], [0.316, 0.766, 21.726], [8.181, 1.384, 16.555], [5.302, 3.484, 18.167], [7.315, 7.26, 23.317], [0.203, 5.154, 13.91], [0.418, 5.767, 19.603], [2.068, 9.848, 22.211], [7.603, 1.432, 19.728], [3.689, 5.998, 19.572], [4.003, 10.061, 17.942], [4.262, 7.621, 18.63], [9.152, 10.245, 20.181], [1.962, 1.951, 19.659], [3.826, 0.766, 21.728], [2.068, 8.403, 23.738], [3.835, 0.865, 19.54], [5.943, 5.532, 17.648], [7.316, 0.766, 21.729], [0.321, 3.486, 21.915], [5.566, 8.407, 23.745], [2.072, 4.6, 22.204], [9.069, 5.963, 23.684], [5.571, 3.16, 23.73], [1.995, 0.314, 14.864], [4.351, 0.832, 15.579], [4.978, 4.221, 13.61], [3.622, 7.242, 14.104], [9.236, 6.658, 15.062], [7.647, 1.294, 13.843], [6.086, 3.508, 16.271], [3.73, 2.195, 17.789], [2.336, 5.655, 15.491], [9.676, 8.772, 12.204], [10.183, 9.455, 7.829], [5.96, 8.038, 14.161]]}, "structure_after_r2SCAN": {"cell_angstrom": [10.5, 10.5, 29.0], "elements": "O O Si O O O O O O Si Si O Si Si Si O O O Si O O O Si O O O Si Si O O Si O O O Si O Si O O Si O O O O O Si O Si O Si Si O O Si Si Si O O O O O Si O O O O Si Si O O O O Hf O O Hf Hf O O Hf O O O Hf O O O O O O O O O Hf O O O Hf Hf O O Hf O Hf O O Hf O Hf O Hf O O O Hf O Hf Hf O O O O O Hf Hf O Hf Hf Hf Hf O O O O O O Hf O O O O Hf O O O Tl Tl O Tl Tl O O Tl Tl Tl Tl", "tags": "011110111000001011111011111000010110111000100010011000110110111011010101211221211111222112112222112221111222212121111222221121121111112211222222111111111111", "positions_angstrom": [[4.499, 5.243, 8.08], [0.199, 4.723, 10.944], [6.79, 4.502, 16.049], [6.4, 8.836, 16.089], [5.345, 9.068, 10.977], [5.368, 9.921, 7.91], [8.993, 2.893, 15.008], [9.556, 2.892, 12.394], [7.468, 7.192, 10.874], [0.792, 3.009, 8.73], [7.914, 2.068, 6.456], [8.447, 5.785, 8.589], [2.76, 0.124, 5.716], [0.438, 2.083, 5.946], [8.063, 7.235, 9.283], [2.792, 8.955, 5.302], [2.934, 8.819, 12.076], [9.245, 8.256, 9.077], [2.388, 7.574, 13.053], [6.77, 5.368, 14.723], [3.658, 0.873, 11.33], [0.823, 3.657, 5.561], [5.956, 7.677, 10.342], [6.257, 1.46, 9.824], [10.109, 0.016, 13.954], [7.863, 3.693, 10.596], [2.334, 1.898, 11.271], [3.788, 9.513, 8.103], [1.086, 4.467, 8.012], [6.609, 2.054, 5.451], [2.963, 7.455, 6.133], [4.848, 6.51, 10.443], [4.731, 3.863, 5.826], [0.362, 1.487, 17.152], [4.357, 5.14, 9.686], [4.02, 1.155, 5.297], [1.806, 4.859, 11.339], [2.355, 3.404, 11.963], [6.542, 7.739, 8.792], [8.201, 5.135, 7.132], [9.337, 1.757, 5.703], [6.716, 5.608, 6.563], [1.302, 0.977, 12.145], [8.079, 3.522, 7.16], [2.84, 0.066, 7.335], [6.01, 0.874, 8.325], [5.26, 3.902, 10.182], [5.057, 2.26, 5.983], [9.622, 5.495, 6.362], [9.462, 3.574, 10.926], [6.412, 2.872, 10.743], [3.342, 8.028, 7.61], [1.396, 0.926, 5.255], [5.08, 5.308, 6.551], [3.814, 9.732, 11.098], [10.093, 3.354, 13.926], [7.493, 1.018, 7.646], [1.923, 2.301, 9.728], [6.181, 2.538, 12.267], [1.676, 6.366, 6.15], [2.786, 5.006, 10.033], [7.768, 9.69, 16.505], [9.923, 2.806, 9.557], [4.261, 6.503, 5.752], [3.251, 9.553, 9.601], [0.961, 8.096, 13.624], [0.707, 5.04, 6.499], [0.962, 0.876, 13.776], [0.707, 1.94, 7.528], [2.052, 6.209, 12.166], [5.08, 1.998, 7.596], [9.036, 8.829, 15.994], [8.949, 3.916, 21.808], [7.004, 6.915, 18.712], [1.536, 7.537, 16.176], [3.698, 1.329, 22.914], [7.198, 1.33, 22.916], [5.393, 1.357, 19.249], [5.446, 5.278, 23.289], [5.717, 8.263, 18.049], [2.049, 9.286, 19.669], [3.415, 4.038, 17.702], [7.235, 2.652, 18.317], [0.471, 9.11, 15.429], [0.194, 8.053, 21.532], [8.95, 2.474, 23.338], [3.697, 8.052, 21.53], [0.758, 9.493, 17.485], [8.19, 4.554, 16.952], [3.701, 5.33, 21.33], [8.959, 4.447, 19.688], [0.917, 2.424, 14.24], [7.192, 8.051, 21.531], [8.942, 9.165, 21.816], [7.195, 5.332, 21.33], [8.943, 0.03, 23.288], [0.268, 3.977, 17.588], [2.271, 8.139, 17.913], [5.445, 9.168, 21.819], [7.202, 2.802, 21.522], [1.946, 2.472, 23.332], [0.188, 0.087, 19.11], [5.276, 9.267, 19.72], [1.851, 2.585, 17.865], [7.242, 9.745, 18.084], [0.198, 5.333, 21.329], [5.45, 3.918, 21.807], [5.446, 0.033, 23.295], [0.194, 6.575, 22.919], [9.261, 1.568, 19.06], [3.696, 6.576, 22.918], [1.879, 4.003, 19.689], [8.941, 7.72, 23.343], [5.332, 4.223, 19.631], [9.036, 2.531, 17.053], [1.692, 6.479, 18.947], [7.172, 5.007, 18.936], [0.196, 1.329, 22.912], [1.945, 5.276, 23.285], [3.7, 2.8, 21.52], [1.946, 0.03, 23.286], [0.193, 0.081, 21.329], [8.078, 0.774, 16.353], [5.209, 2.864, 17.758], [7.192, 6.576, 22.92], [0.001, 4.883, 13.928], [0.278, 5.097, 19.195], [1.945, 9.164, 21.814], [7.448, 0.746, 19.38], [3.564, 5.335, 19.18], [3.858, 9.412, 17.545], [4.098, 6.97, 18.243], [9.052, 9.611, 19.764], [1.926, 1.327, 19.38], [3.703, 0.081, 21.331], [1.945, 7.719, 23.341], [3.728, 0.204, 19.165], [5.812, 4.94, 17.313], [7.193, 0.082, 21.332], [0.198, 2.802, 21.518], [5.443, 7.723, 23.348], [1.949, 3.916, 21.807], [8.946, 5.278, 23.287], [5.448, 2.476, 23.333], [1.932, 0.021, 14.769], [4.324, 0.22, 15.257], [4.857, 4.04, 13.561], [3.494, 7.192, 14.122], [8.883, 6.576, 13.896], [7.531, 1.005, 13.688], [6.074, 2.999, 15.879], [3.613, 1.556, 17.398], [2.141, 5.299, 15.272], [10.031, 9.171, 11.696], [10.025, 9.315, 7.26], [5.817, 7.685, 13.881]]}, "run_times": ["melt and quench of 2 cells with the learned potential PET-MAD, 64 runs (156 atoms): 1,839 to 5,260 s each on 4 vCPUs (AMD EPYC, Intel Xeon).", "r²SCAN relaxation, 122 runs (156 atoms): 89 to 1,435 s each on 16 vCPUs (AMD EPYC, Intel Xeon).", "HSE06 single point, 4 runs (156 atoms): 441 to 870 s each on 16 vCPUs (AMD EPYC, Intel Xeon)."]}